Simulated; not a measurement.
{"formula": "BaSn2I6", "space_group": "R-3m", "property": "spin–orbit splittings at the band edges", "method": {"name": "r²SCAN with spin–orbit coupling", "program": "dft", "known_error": "In our tests on 11 semiconductors with no atom heavier than tellurium, r²SCAN's split-off energies were typically 5% under the measured ones (in Carrier and Wei, arXiv:cond-mat/0403409), while its gaps are usually too narrow, and its spin splittings have had only one test against measurement (Sakano et al., arXiv:1205.3005)."}, "notes": ["The bands, and so the gap, were made self-consistent with spin–orbit coupling, with no atom moved.", "The crystal has an inversion, which with time reversal keeps every level twofold, so no band's spins are split.", "Coordinates of k are in the reciprocal axes of the conventional cell.", "The remaining notes are on the crystal's structure and ground state.", "The gap of a halide in r²SCAN+rVV10 is typically 25 to 35% too narrow, by our tests.", "With spin–orbit coupling a gap in r²SCAN+rVV10 is usually too narrow, so it needn't be nearer the real one than the gap without."], "values": {"r²SCAN_gap_without_the_coupling_eV": 1.98, "r²SCAN_gap_with_the_coupling_eV": 1.86, "valence_top_at": "near k = (0.33, 0.33, 0)", "conduction_bottom_at": "Γ", "valence_spin_splitting_meV": 0, "valence_spin_splitting_coefficient_α_eV_Å": 0, "conduction_spin_splitting_meV": 0, "conduction_spin_splitting_coefficient_α_eV_Å": 0}, "structure": {"cell": {"a": 4.667, "c": 62.934}, "sites": [["Ba", "3a", 0, 0, 0], ["Sn", "6c", 0, 0, 0.4464], ["I", "6c", 0, 0, 0.0852], ["I", "6c", 0, 0, 0.1924], ["I", "6c", 0, 0, 0.3007]], "relaxed_in": "r²SCAN+rVV10", "starting_structure": "a calculated one, made by putting other elements into a structure from the Materials Project or the Crystallography Open Database and relaxing it with the learned potential PET-OMat"}, "ground_state": {"method": "r²SCAN+rVV10", "program": "dft", "energy_above_hull_meV_per_atom": 62, "magnetic_order": "none"}, "notes_on_the_results": {"notes": ["Without the coupling, neither edge is a threefold level that lies clear of the other bands, so no split-off energy is given."]}, "run_times": {"this_property": ["r²SCAN single point, 2 runs (9 atoms): 7 s (25 k-points) and 15 s (121 k-points) on 4 vCPUs (Intel Xeon).", "r²SCAN single point with band energies, 3 runs (9 atoms, 25 k-points): from 12 s (bands at 18 k-points) to 20 s (bands at 40 k-points) on 4 vCPUs (Intel Xeon), summing to 50 s.", "r²SCAN+SOC single point with band energies (9 atoms, 25 k-points, with a search for the band edges over many further k-points): 14 s on 16 vCPUs (Intel Xeon).", "Together these used 8.5 vCPU-minutes."]}}